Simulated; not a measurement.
{"formula": "Pd4BiSb", "space_group": "C2/m", "property": "band gap", "method": {"name": "HSE06, without phonons or spin–orbit coupling, but for the values that name the coupling", "program": "dft", "known_error": "In our tests HSE06 closed several narrow gaps, of up to 0.3 eV, and an optical one of 0.75 eV. A zero can also be false where the real crystal has a lower symmetry."}, "structure": {"cell": {"a": 9.127, "b": 3.622, "c": 7.021, "beta": 111.92}, "sites": [["Pd", "4i", 0.3267, 0, 0.1795], ["Pd", "4i", 0.3383, 0, 0.651], ["Bi", "2a", 0, 0, 0], ["Sb", "2c", 0, 0, 0.5]], "relaxed_in": "r²SCAN", "starting_structure": "a calculated one from the Alexandria database"}, "values": {"band_gap_eV": 0.0, "band_gap_with_spin_orbit_eV": 0.0}, "ground_state": {"method": "r²SCAN", "program": "dft", "energy_above_hull_meV_per_atom": 81, "band_gap_eV": 0.0, "band_gap_with_spin_orbit_eV": 0.0, "magnetic_order": "none"}, "notes_on_the_results": {"notes": ["When HSE06 is made self-consistent with spin–orbit coupling, there is still no gap."]}, "run_times": {"this_property": ["HSE06 single point with band energies (6 atoms, 162 k-points, bands at 12 k-points): 34 s on 16 vCPUs (Intel Xeon).", "r²SCAN+SOC single point with band energies (6 atoms, 240 k-points, with a search for the band edges over many further k-points): 42 s on 16 vCPUs (Intel Xeon).", "HSE06+SOC single point with band energies (6 atoms, 162 k-points, bands at 4 k-points): 3.9 min on 16 vCPUs (Intel Xeon).", "Together these used 83 vCPU-minutes."]}}